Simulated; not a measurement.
{"material": "amorphous SiO₂/largely crystalline HfO₂ with an oxide layer of 50% Tc and 50% Y, at 3.6×10¹⁴ cations/cm²", "family": "thinner and thicker dipole layers between amorphous silica and largely crystalline hafnia", "design": {"dopant": "Tc", "codopant": "Y", "share": 50, "cations": 4}, "added_cations_1e14_per_cm2": {"Tc": 1.81, "Y": 1.81}, "method": "Learned potentials made this structure. NEP89 quenched the two films, and PET-MAD relaxed them, and then, with every mass set to 25 u, melted the middle of the stack at 5000 K, held it at 3200 K for 4.5 ps, cooled it to 1400 K in 9 ps and then to 100 K, and relaxed it. r²SCAN at 500 eV (PAW, Γ point, dipole correction) then relaxed it for up to 12 steps, towards 0.12 eV/Å. Atoms tagged 0 stayed where the potentials put them, and those tagged 2 moved as one body. The undoped stacks' and crystalline oxides' values were calculated beforehand in the DFT code, with the same PAW files. A threshold shift is the vacuum step of a blank, which is the same stack with a layer of HfO₂, less this stack's. In trials with Tc alone, at eight cations a cell, no chain of bonds joined the silica to the hafnia in 8 of 11 cells. The shift of such a cell is that of two separate faces with the oxide between them, and not of a bonded gate stack. The blank's layer has as many cations as this one. What HSE06 adds to the blank is taken from a blank with eight. No cell was tested for whether bonds still join the silica to the hafnia.", "check_against_measurements": "At this dose the method failed its check. With La, Al and Y, mean shifts from the blank were 0.165 V off, where predicting no shift gives 0.166, though the three came out in the measured order. From the stack with no layer, which wasn't the check's zero, they were 0.05 V off. The measured values were interpolated or scaled from other doses, and the other elements and quantities are unchecked at this one. No measured shift was compared for Tc. Measured with Y alone, in other stacks: −0.14 V for 0.1 nm of its oxide, and −0.22 V for 0.7 nm (Zheng et al., IEEE Transactions on Electron Devices, 2022).", "limits": "There is no silicon channel, gate metal or fixed charge, and the layer was put at the interface by hand. The potentials have no explicit long-range electrostatics. PET-MAD's energies favour large dipoles more than r²SCAN's do, so it probably exaggerates differences between layers. The slab's free faces can set its gap. The melt's height is fixed by an assumed volume for each oxide, which the added thickness mostly repeats.", "note": "This is one small glass. Its step scatters from glass to glass by 0.6 to 1.2 V, depending on the layer, so only the mean of many is a prediction. A state's shares are as the DFT code divides it among the atoms, and another division would give other shares.", "zero_of_the_shifts": "The blank only adds HfO₂ to HfO₂, which should shift nothing, yet its vacuum step lies 0.21 ± 0.05 V from that of the stack with no layer, for an unknown cause. So the zero of these shifts is unsure by about that much, and those from the blank were mostly more negative than the measured ones.", "threshold_shift_of_all_cells_V": {"mean": -0.266, "standard_error": 0.083, "cells": 114, "mean_from_the_stack_with_no_layer": -0.044}, "r2SCAN": {"vacuum_step_hafnia_less_silica_eV": -1.432, "slab_gap_eV": 1.704, "highest_filled_state_shares": {"O": 0.93, "Si": 0.0, "Hf": 0.07, "Tc": 0.0, "Y": 0.0}, "lowest_empty_state_shares": {"O": 0.48, "Si": 0.0, "Hf": 0.02, "Tc": 0.49, "Y": 0.01}, "threshold_shift_V": 1.141, "largest_force_left_eV_per_angstrom": 0.326, "dopants": {"Tc": {"effective_coordination_number": 4.07, "oxygen_bond_angstrom": 1.734, "share_of_its_oxygens_on_Si": 0.0, "share_of_its_oxygens_on_Hf": 0.56}, "Y": {"effective_coordination_number": 6.27, "oxygen_bond_angstrom": 2.288, "share_of_its_oxygens_on_Si": 0.07, "share_of_its_oxygens_on_Hf": 0.79}}, "Si_O_Si_bridges": 48, "oxygens_on_one_Si": 1, "O_O_bonds": 0}, "structure_from_the_learned_potentials": {"cell_angstrom": [10.5, 10.5, 29.0], "elements": "O O O O Si O O Si O Si O Si O O O O O Si Si O O Si Si Si O Si O O O Si O O O Si Si O O O Si O Si O O Si O Si O O Si O O O O O Si O O O O O O Si O Si Si O O O Si O O Si O O Hf O O O O O Hf O Hf Hf O O O Hf Hf O Hf Hf O O Hf Hf O O O O O O O O O Hf O O Hf Hf O O O O O O O Hf O O O Hf Hf Hf O Hf Hf O O O Hf O O O Hf O O O Hf O Hf O Hf O Tc Tc O O O O O O Y O O O O Y", "tags": "11101010110011101010101001111111010100000111000000000001100111001111000111221212221211212222211111112212122121221211212111211122221221122111212211111111111111", "positions_angstrom": [[2.438, 5.918, 11.679], [7.747, 8.377, 9.829], [9.82, 2.449, 12.256], [5.884, 2.443, 5.763], [0.711, 1.782, 11.741], [0.564, 1.267, 5.678], [7.157, 1.865, 12.351], [8.22, 1.629, 8.563], [8.694, 6.004, 9.684], [3.658, 5.414, 10.734], [4.979, 0.571, 7.528], [3.121, 4.092, 7.946], [6.55, 9.482, 11.917], [0.518, 9.436, 9.983], [0.918, 8.047, 12.187], [8.508, 2.124, 5.523], [9.122, 9.33, 11.865], [9.2, 8.319, 6.14], [1.448, 8.324, 9.248], [8.0, 7.351, 5.534], [5.747, 0.707, 10.299], [5.835, 0.018, 8.781], [7.759, 8.548, 11.439], [1.862, 1.843, 9.04], [3.276, 1.653, 5.894], [4.346, 7.843, 9.303], [8.423, 2.077, 10.081], [3.134, 4.978, 9.279], [10.215, 5.706, 11.821], [1.001, 6.603, 11.42], [8.031, 4.278, 11.592], [0.922, 6.896, 9.823], [7.012, 6.582, 7.811], [8.666, 5.741, 11.291], [3.934, 6.487, 6.433], [2.969, 8.565, 9.768], [9.583, 1.3, 7.76], [5.411, 6.386, 5.738], [4.66, 1.943, 6.713], [0.157, 7.94, 5.491], [6.974, 6.236, 6.21], [0.79, 0.239, 12.266], [3.209, 1.93, 9.974], [8.35, 2.685, 11.567], [1.915, 0.639, 7.948], [9.534, 1.0, 6.156], [1.792, 3.168, 8.078], [2.84, 7.321, 5.573], [8.152, 7.243, 8.771], [7.395, 0.229, 8.375], [2.162, 9.77, 5.688], [4.149, 7.168, 7.874], [7.429, 4.682, 5.892], [3.195, 5.057, 6.658], [1.643, 8.293, 6.07], [4.603, 1.634, 12.315], [4.675, 6.674, 10.429], [9.048, 9.944, 5.889], [7.467, 2.858, 7.805], [7.853, 6.99, 11.99], [4.198, 4.038, 11.422], [5.984, 0.583, 12.031], [4.41, 3.12, 7.802], [1.981, 0.748, 6.303], [3.549, 2.522, 11.462], [0.659, 1.794, 10.11], [5.431, 8.978, 9.021], [2.075, 2.538, 12.209], [7.337, 3.072, 6.197], [9.196, 7.953, 7.743], [1.437, 8.235, 7.667], [0.206, 9.39, 11.589], [6.11, 8.976, 17.608], [9.028, 6.02, 17.694], [2.22, 0.479, 23.081], [0.467, 6.878, 23.505], [4.476, 2.066, 15.728], [2.223, 9.726, 21.497], [6.706, 6.477, 16.505], [5.72, 9.733, 21.494], [9.219, 0.48, 23.079], [5.72, 7.206, 21.694], [7.602, 4.791, 16.318], [5.72, 0.483, 23.078], [7.078, 1.536, 15.965], [9.142, 0.911, 17.802], [5.72, 1.956, 21.688], [5.821, 9.92, 19.393], [7.471, 8.32, 21.977], [7.47, 4.438, 23.45], [5.72, 5.733, 23.082], [0.471, 3.066, 21.979], [3.971, 4.437, 23.454], [0.094, 3.182, 19.78], [5.512, 4.757, 19.362], [0.262, 2.182, 18.041], [1.408, 4.756, 13.865], [4.004, 4.553, 17.851], [4.082, 3.145, 19.859], [9.387, 5.154, 15.044], [0.47, 4.436, 23.45], [9.22, 7.201, 21.684], [3.09, 0.645, 18.168], [7.473, 6.88, 23.504], [7.41, 8.587, 19.851], [7.471, 3.07, 21.976], [2.22, 7.199, 21.691], [7.518, 0.597, 19.661], [3.969, 8.318, 21.981], [9.139, 4.687, 19.369], [7.47, 9.688, 23.452], [0.468, 9.685, 23.448], [7.521, 3.317, 19.833], [2.22, 1.949, 21.69], [3.966, 5.92, 19.872], [4.021, 8.984, 19.835], [3.968, 6.878, 23.509], [7.458, 2.014, 18.137], [9.221, 1.952, 21.69], [6.343, 3.724, 17.571], [5.576, 1.079, 18.124], [2.503, 4.684, 19.351], [3.969, 3.069, 21.979], [3.999, 2.482, 17.671], [6.868, 4.082, 14.652], [2.236, 9.868, 19.399], [2.22, 5.729, 23.083], [5.719, 4.484, 21.495], [3.969, 1.629, 23.505], [3.971, 9.687, 23.454], [6.041, 2.327, 14.461], [7.469, 1.63, 23.503], [9.218, 9.729, 21.494], [0.864, 8.666, 15.128], [7.489, 7.45, 18.066], [9.221, 4.478, 21.493], [0.47, 1.627, 23.508], [0.652, 5.619, 19.301], [9.266, 10.018, 19.347], [0.512, 8.578, 19.804], [9.22, 5.732, 23.076], [0.542, 3.086, 15.878], [0.471, 8.315, 21.976], [2.222, 4.478, 21.498], [1.864, 9.67, 16.038], [0.545, 4.699, 15.289], [7.21, 5.905, 19.385], [9.134, 8.654, 17.852], [1.057, 0.652, 16.278], [2.02, 8.734, 17.57], [0.572, 0.598, 19.332], [2.058, 3.084, 17.997], [0.332, 7.243, 17.973], [5.909, 0.343, 13.811], [9.036, 3.479, 17.658], [1.286, 5.792, 16.42], [3.415, 9.804, 15.304], [5.568, 10.378, 15.993]]}, "structure_after_r2SCAN": {"cell_angstrom": [10.5, 10.5, 29.0], "elements": "O O O O Si O O Si O Si O Si O O O O O Si Si O O Si Si Si O Si O O O Si O O O Si Si O O O Si O Si O O Si O Si O O Si O O O O O Si O O O O O O Si O Si Si O O O Si O O Si O O Hf O O O O O Hf O Hf Hf O O O Hf Hf O Hf Hf O O Hf Hf O O O O O O O O O Hf O O Hf Hf O O O O O O O Hf O O O Hf Hf Hf O Hf Hf O O O Hf O O O Hf O O O Hf O Hf O Hf O Tc Tc O O O O O O Y O O O O Y", "tags": "11101010110011101010101001111111010100000111000000000001100111001111000111221212221211212222211111112212122121221211212111211122221221122111212211111111111111", "positions_angstrom": [[2.435, 5.953, 11.655], [7.785, 8.379, 9.824], [9.823, 2.431, 12.27], [5.884, 2.443, 5.763], [0.714, 1.767, 11.743], [0.564, 1.267, 5.678], [7.174, 1.771, 12.309], [8.22, 1.629, 8.563], [8.668, 5.98, 9.663], [3.653, 5.445, 10.718], [4.979, 0.571, 7.528], [3.121, 4.092, 7.946], [6.56, 9.445, 11.835], [0.52, 9.446, 9.985], [0.917, 8.043, 12.186], [8.508, 2.124, 5.523], [9.13, 9.31, 11.88], [9.2, 8.319, 6.14], [1.452, 8.341, 9.244], [8.0, 7.351, 5.534], [5.703, 0.699, 10.28], [5.835, 0.018, 8.781], [7.785, 8.515, 11.431], [1.862, 1.843, 9.04], [3.276, 1.653, 5.894], [4.35, 7.853, 9.295], [8.444, 2.06, 10.078], [3.124, 4.984, 9.274], [10.204, 5.715, 11.767], [0.993, 6.614, 11.394], [8.037, 4.241, 11.584], [0.913, 6.914, 9.802], [7.012, 6.582, 7.811], [8.652, 5.712, 11.266], [3.934, 6.487, 6.433], [2.975, 8.578, 9.764], [9.583, 1.3, 7.76], [5.411, 6.386, 5.738], [4.66, 1.943, 6.713], [0.157, 7.94, 5.491], [6.974, 6.236, 6.21], [0.79, 0.23, 12.27], [3.212, 1.948, 9.964], [8.358, 2.649, 11.566], [1.915, 0.639, 7.948], [9.534, 1.0, 6.156], [1.792, 3.168, 8.078], [2.84, 7.321, 5.573], [8.152, 7.243, 8.771], [7.395, 0.229, 8.375], [2.162, 9.77, 5.688], [4.149, 7.168, 7.874], [7.429, 4.682, 5.892], [3.195, 5.057, 6.658], [1.643, 8.293, 6.07], [4.642, 1.72, 12.249], [4.685, 6.686, 10.416], [9.048, 9.944, 5.889], [7.467, 2.858, 7.805], [7.85, 6.959, 11.977], [4.176, 4.075, 11.42], [5.973, 0.518, 11.953], [4.41, 3.12, 7.802], [1.981, 0.748, 6.303], [3.534, 2.566, 11.437], [0.666, 1.794, 10.115], [5.446, 8.974, 9.012], [2.081, 2.522, 12.206], [7.337, 3.072, 6.197], [9.196, 7.953, 7.743], [1.437, 8.235, 7.667], [0.209, 9.384, 11.591], [5.867, 8.969, 17.235], [8.772, 6.008, 17.273], [1.992, 0.444, 22.676], [0.239, 6.843, 23.1], [4.195, 2.069, 15.342], [1.995, 9.691, 21.091], [6.403, 6.421, 16.165], [5.493, 9.698, 21.088], [8.991, 0.445, 22.674], [5.492, 7.171, 21.289], [7.349, 4.768, 15.994], [5.492, 0.448, 22.672], [6.756, 1.455, 15.746], [8.909, 0.907, 17.458], [5.492, 1.921, 21.282], [5.608, 9.883, 19.024], [7.243, 8.285, 21.572], [7.243, 4.402, 23.045], [5.492, 5.697, 22.676], [0.244, 3.03, 21.574], [3.743, 4.402, 23.048], [-0.125, 3.17, 19.348], [5.258, 4.775, 18.99], [0.001, 2.16, 17.601], [1.197, 4.651, 13.55], [3.704, 4.582, 17.427], [3.869, 3.146, 19.45], [9.169, 5.18, 14.668], [0.242, 4.4, 23.045], [8.993, 7.166, 21.279], [2.876, 0.209, 17.262], [7.245, 6.845, 23.098], [7.195, 8.542, 19.456], [7.243, 3.035, 21.571], [1.992, 7.163, 21.285], [7.294, 0.549, 19.271], [3.741, 8.283, 21.575], [8.916, 4.684, 18.966], [7.242, 9.652, 23.046], [0.241, 9.65, 23.042], [7.295, 3.298, 19.447], [1.992, 1.913, 21.284], [3.689, 5.9, 19.478], [3.804, 8.997, 19.452], [3.74, 6.843, 23.104], [7.182, 1.966, 17.777], [8.993, 1.916, 21.284], [6.007, 3.676, 17.22], [5.208, 1.087, 17.882], [2.23, 4.66, 18.945], [3.742, 3.034, 21.573], [3.812, 2.572, 17.255], [6.696, 4.024, 14.328], [1.981, 9.707, 18.979], [1.992, 5.694, 22.677], [5.492, 4.449, 21.09], [3.741, 1.593, 23.1], [3.743, 9.652, 23.049], [5.836, 2.291, 14.19], [7.241, 1.595, 23.097], [8.99, 9.694, 21.088], [0.59, 8.586, 15.313], [7.248, 7.444, 17.659], [8.993, 4.443, 21.087], [0.242, 1.592, 23.103], [0.408, 5.622, 18.829], [9.06, 9.987, 18.945], [0.278, 8.542, 19.392], [8.992, 5.696, 22.671], [0.245, 3.028, 15.548], [0.243, 8.28, 21.571], [1.994, 4.442, 21.092], [1.75, 9.75, 15.85], [0.295, 4.632, 14.938], [6.982, 5.879, 18.985], [8.886, 8.651, 17.453], [0.8, 0.665, 15.857], [1.942, 8.511, 17.302], [0.441, 0.542, 18.824], [1.884, 2.897, 17.66], [0.102, 7.261, 17.418], [5.726, 0.237, 13.643], [8.731, 3.468, 17.262], [1.096, 5.653, 16.08], [3.041, 9.719, 14.707], [5.085, 10.362, 15.728]]}, "run_times": ["melt and quench of 2 cells with the learned potential PET-MAD, 64 runs (158 atoms): 2,080 to 5,128 s each on 4 vCPUs (AMD EPYC, Intel Xeon).", "r²SCAN relaxation, 128 runs (158 atoms): 125 to 677 s each on 16 vCPUs (AMD EPYC, Intel Xeon).", "HSE06 single point, 3 runs (158 atoms): 720 to 1,061 s each on 16 vCPUs (AMD EPYC)."]}